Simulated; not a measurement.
{"formula": "FeOF", "space_group": "Pmn2_1", "property": "lattice thermal conductivity", "of": {"temperature_K": 300}, "method": {"name": "the phonons' Boltzmann equation with three-phonon, four-phonon and isotope scattering but none by spins, and wave-like tunnelling between branches, on forces from r²SCAN+U", "program": "The DFT code, phono3py 4.13 and FourPhonon 1.3, with our own scripts for the force constants", "known_error": "In our test of r²SCAN near 300 K on 44 crystals that are bonded in three dimensions, it lay typically 13% above single crystals' measured values and 50% above polycrystals', and one in ten was off by a factor of 2. None of those was a metal or a magnet, or held hydrogen."}, "notes": ["The crystal is taken as perfectly ordered, and any mixing of its elements on one kind of site, as in a solid solution, would usually lower the conductivity, and greatly if their masses differ widely.", "The conductivity is a mean over directions, for the perfect lattice as it is at 0 K, whether or not that survives to this temperature.", "The force constants were fitted to the forces in 244 randomly displaced supercells, with Born charges found by perturbation theory with PBEsol+U, on the crystal as relaxed in that, with a U of 3.5 eV on Fe.", "The forces are those of the antiferromagnetic state that was calculated, at 0 K. Heat that the spins carry is left out, and so is their scattering of phonons. That scattering would lower the lattice's part, above all where the spins are disordered. In our test at 300 K, MnF₂, MnO and MnTe, and NiO and Fe₂O₃ with a U, came out at 0.7 to 1.4 times their measured conductivities, but Cr₂O₃ at 3.4 times.", "The strongest bonds set the cubic forces' share, which says little of a loosely held atom.", "The carriers' medians are weighted by the heat that each mode carries, and that of the free path needn't be the product of the other two. These medians follow whichever modes still carry the heat, so more scattering can raise them.", "Branches are counted from the lowest at each wavevector.", "The phonons' mesh has 2,057 wavevectors, and a listed mode's share of the heat is that of all its equivalent wavevectors together. The modes nearest Γ also stand for the longer waves that the mesh misses, so their shares, and those of the lowest frequencies, depend on the mesh.", "Tunnelling between branches is in the conductivity, and is left out of the shares of the heat and of the medians.", "The heat capacity and the diffusivity too are the vibrations' alone.", "Wavevectors q are in the reciprocal axes of the conventional cell.", "The remaining notes are on the crystal's structure and ground state.", "A non-collinear magnetic order, of which none was calculated, may be lower.", "In our tests on oxides, the gap in r²SCAN with a U missed measured ones by 0.5 eV on average, and was about as often too wide as too narrow.", "r²SCAN+U can choose the wrong magnetic order, or give one to a crystal that really has none."], "structure": {"cell": {"a": 3.044, "b": 4.641, "c": 4.695}, "sites": [["Fe", "2a", 0, 0.2078, 0], ["O", "2a", 0, 0.9474, 0.3061], ["F", "2a", 0, 0.5494, 0.7]], "relaxed_in": "r²SCAN+U (U = 2.5 eV on Fe)", "starting_structure": "a calculated one from the Materials Project"}, "values": {"conductivity_W_per_m_K": 7.4, "conductivity_by_axis_W_per_m_K": {"a": 9.6, "b": 5.8, "c": 6.9}, "isotopically_pure_conductivity_W_per_m_K": 7.5, "conductivity_in_100_nm_grains_W_per_m_K": 6.0, "conductivity_by_axis_within_one_100_nm_grain_W_per_m_K": {"a": 7.9, "b": 4.5, "c": 5.5}, "frequency_below_which_heat_is_carried_in_100_nm_grains_cm-1": {"50%": 127, "90%": 298}, "percent_of_heat_by_the_lowest_three_branches_in_100_nm_grains": 60, "lattice_thermal_diffusivity_mm2_per_s": 2.5, "isochoric_heat_capacity_MJ_per_m3_K": 2.99, "heat_carriers": {"median_free_path_nm": 10, "median_speed_km_per_s": 3.4, "median_lifetime_ps": 3.1, "percent_of_heat_capacity_that_carries_half_the_heat": 2.9}, "frequency_below_which_heat_is_carried_cm-1": {"50%": 107, "90%": 274}, "percent_of_heat_by_frequency_cm-1": {"0 to 50": 19, "50 to 100": 28, "100 to 150": 20, "150 to 200": 13, "200 to 250": 8, "250 to 300": 4, "300 to 350": 2, "350 to 400": 1, "over 400": 5}, "percent_of_heat_by_branch": {"1": 29, "2": 20, "3": 18, "4": 10, "5": 6, "6": 3, "7 to 18": 15}, "modes_that_carry_the_most_heat": [{"branch": 2, "at": "q = (1/17, 0, 0)", "equivalent_wavevectors": 2, "frequency_cm-1": 27, "speed_km_per_s": 4.1, "lifetime_ps": 79, "percent_of_heat": 2.1}, {"branch": 1, "at": "q = (0, 1/11, 1/11)", "equivalent_wavevectors": 4, "frequency_cm-1": 23, "speed_km_per_s": 2.6, "lifetime_ps": 110, "percent_of_heat": 2.0}, {"branch": 3, "at": "q = (1/17, 0, 0)", "equivalent_wavevectors": 2, "frequency_cm-1": 53, "speed_km_per_s": 8.1, "lifetime_ps": 16, "percent_of_heat": 1.6}, {"branch": 3, "at": "q = (1/17, 0, 1/11)", "equivalent_wavevectors": 4, "frequency_cm-1": 68, "speed_km_per_s": 7.5, "lifetime_ps": 9.3, "percent_of_heat": 1.4}, {"branch": 1, "at": "q = (0, 0, 1/11)", "equivalent_wavevectors": 2, "frequency_cm-1": 25, "speed_km_per_s": 3.8, "lifetime_ps": 59, "percent_of_heat": 1.4}, {"branch": 3, "at": "q = (0, 1/11, 0)", "equivalent_wavevectors": 2, "frequency_cm-1": 41, "speed_km_per_s": 6.2, "lifetime_ps": 19, "percent_of_heat": 1.1}, {"branch": 1, "at": "q = (1/17, 1/11, 1/11)", "equivalent_wavevectors": 8, "frequency_cm-1": 33, "speed_km_per_s": 3.2, "lifetime_ps": 23, "percent_of_heat": 1.1}, {"branch": 3, "at": "q = (1/17, 1/11, 0)", "equivalent_wavevectors": 4, "frequency_cm-1": 67, "speed_km_per_s": 7.4, "lifetime_ps": 7.7, "percent_of_heat": 1.1}], "heat_capacity_weighted_anharmonic_linewidth_percent_of_frequency": 2.4, "cubic_forces_at_classical_thermal_displacements_percent_of_harmonic": 16, "four_phonon_percent_of_heat_carrying_phonons_scattering": 8, "tunnelling_percent_of_conductivity": 4}, "ground_state": {"method": "r²SCAN+U", "program": "dft", "energy_above_hull_meV_per_atom": 7, "magnetic_order": "antiferromagnetic"}, "notes_on_the_results": {"notes": ["The conductivity would be 8% higher without four-phonon scattering, and unchanged in the relaxation-time approximation.", "Our own correction for the longest sound waves, which phono3py's mesh samples poorly, gives 8% of the conductivity.", "The grains' walls are taken to scatter every phonon. The conductivity in grains includes 0.32 W/(m K) of tunnelling, which was calculated again with the walls' scattering added to the modes' widths. The values by axis within one grain include tunnelling.", "Tunnelling isn't calculated again for the mean values without four-phonon scattering and with one isotope of each element, but is held at 0.32 W/(m K).", "By the fitted force constants, the lowest optical mode at Γ is 103 cm⁻¹, with 62% of its kinetic energy on F and 37% on O; and the lowest mode of the waves that double the cell, at q = (0, 1/2, 0), is 95 cm⁻¹, moving the atoms mostly along a, with 81% of its kinetic energy on Fe and 18% on O. A mode can be low because its atoms are heavy, so these shares needn't show which atom is held most loosely.", "A separate calculation of its harmonic spectrum, by frozen waves, found no imaginary mode at its own wavevectors."]}, "run_times": {"this_property": ["Drawing of randomly displaced supercells: 1 s on 4 vCPUs (AMD EPYC).", "r²SCAN+U single point, 236 runs (spin-polarised): from 10 s (18 atoms, 18 k-points) to 32 s (30 atoms, 12 k-points) on 4 vCPUs (AMD EPYC), summing to 69 min.", "r²SCAN+U single point, 12 runs (30 atoms, spin-polarised): from 7 s (16 k-points) to 16 s (3×3×3 k-mesh) on 16 vCPUs (AMD EPYC), summing to 2.3 min.", "PBEsol+U single point, 2 runs (6 atoms, spin-polarised): 9 s (128 k-points) and 15 s (540 k-points) on 4 vCPUs (AMD EPYC).", "PBEsol+U relaxation (6 atoms, 128 k-points, spin-polarised, 5 steps): 12 s on 4 vCPUs (AMD EPYC).", "PBEsol+U single point with band energies, 3 runs (6 atoms, 540 k-points, spin-polarised): from 18 s (bands at 86 k-points) to 23 s (bands at 255 k-points) on 4 vCPUs (AMD EPYC), summing to 61 s.", "PBEsol+U DFPT permittivity and Born charges with their ground state (6 atoms, 192 k-points, further k-points of its own for the field's response, spin-polarised): 15 s on 16 vCPUs (AMD EPYC).", "phono3py and FourPhonon, phonon Boltzmann transport with three-phonon scattering and randomly sampled four-phonon processes, after a fit of force constants to given forces (6 atoms, 2,057 three-phonon q-points): 5.0 min on 16 vCPUs (AMD EPYC).", "Together these used 6.8 vCPU-hours."]}}